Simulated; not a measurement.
{"formula": "CrNbSe4S", "space_group": "P2_1/m", "property": "Bader charges", "method": {"name": "r²SCAN+rVV10, with Bader's analysis of the density", "program": "our DFT code", "known_error": "In our tests on over 100 crystals, our DFT code's and VASP's mean charges of an element differed by 0.01 e in the median, and by about 0.3 e at most, in perchlorates, where our DFT code's match a calculation with all the electrons."}, "notes": ["Sites are numbered by element in the order of the structure's list, and are given only where an element's atoms differ by 0.05 e or more.", "A Bader charge is not an oxidation state: in a salt it's usually smaller, and in an alloy it also counts how the atoms share the space.", "Our own script averages the atoms' charges, and gives any maximum of the density on a bond between two like atoms of a non-metal or metalloid to those atoms.", "Electrons between the atoms, as in an electride, count as an atom's unless the density has a maximum there.", "The remaining notes are on the crystal's structure and ground state.", "Without a U, r²SCAN+rVV10 can turn an insulating sulfide or selenide with moments into a metal, as r²SCAN did GaV₄S₈ in our tests, though most such metals had no gap in HSE06 either.", "r²SCAN+rVV10 can give a metal moments that are too large, or that the real one lacks, and can choose the wrong order."], "caution": "The crystal's structure or ground state is in some doubt; see the notes after the results.", "structure": {"cell": {"a": 9.131, "b": 3.5, "c": 10.192, "beta": 115.61}, "sites": [["Cr", "2e", 0.0734, 0.25, 0.387], ["Nb", "2e", 0.7787, 0.25, 0.8745], ["Se", "2e", 0.1381, 0.25, 0.6505], ["Se", "2e", 0.324, 0.25, 0.9855], ["Se", "2e", 0.4609, 0.25, 0.2429], ["Se", "2e", 0.72, 0.25, 0.5886], ["S", "2e", 0.0247, 0.25, 0.1335]], "relaxed_in": "r²SCAN+rVV10", "starting_structure": "a calculated one, made by putting other elements into a structure from the Materials Project or the Crystallography Open Database and relaxing it with the learned potential PET-OMat"}, "values": {"mean_charges_e": {"Cr": 1.25, "Nb": 1.76, "Se": -0.51, "S": -0.96}, "charges_of_unlike_sites_e": {"Se1": -0.74, "Se2": -0.31, "Se3": -0.3, "Se4": -0.7}, "mean_basin_volumes_Å3": {"Cr": 10.2, "Nb": 12.4, "Se": 26.0, "S": 20.2}}, "ground_state": {"method": "r²SCAN+rVV10", "program": "our DFT code", "energy_above_hull_meV_per_atom": 0, "magnetic_order": "ferromagnetic", "kind_of_order_is_decided_in_this_method": false}, "notes_on_the_results": {"notes": ["The remaining notes are on the crystal's structure and ground state.", "The magnetic order is undecided, since the lowest states are too close to rank with confidence."]}, "run_times": {"this_property": ["Our DFT code, r²SCAN+rVV10 single point with Bader charges (14 atoms, 384 k-points, spin-polarised): 1.8 min on 16 vCPUs (AMD EPYC)."]}}